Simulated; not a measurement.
{"title": "Ge dissolved in AuAl₂", "series": ["Ge in intermetallic compounds, on a host atom's site", "Guests in AuAl₂, on the Al site", "Guests in AuAl₂, on the Au site"], "method": "Plane-wave PAW DFT in our DFT code, in a neutral periodic cell of the ideal crystal, of fixed size, at 0 K, with no zero-point energy or spin–orbit coupling. The learned potential PET-MAD-S 1.6 proposed starting structures, and gives none of the values. r²SCAN relaxed them with quicker settings: a 2×2×2 k-mesh, a smearing of 0.2 eV, coarser grids, larger cores for a host's late metals, and plane waves that fade out around 390 eV. r²SCAN's energies are single points at those structures, on a 6×6×6 mesh (interpolated from a coarser one) with that cutoff at 450 eV and a search for lower electronic and magnetic states, and are extrapolated from a smearing of 0.1 eV to none. PBEsol, RPBE and optB86b-vdW gave single points on the coarse mesh, with spin only where r²SCAN has moments and with those structures stretched to each one's own lattice, and take r²SCAN's correction for the mesh.", "definitions": "A solution energy is that of putting one guest atom in the crystal, and is positive where that costs energy. The guest comes from diamond-cubic Ge. A removed host atom goes to a reservoir at either of two limits. Each is where the host meets that pure element (face-centred cubic Au; face-centred cubic Al) or, if that comes first, where the other element's vacancies cost nothing. Each method has its own limits, which are named as in r²SCAN. These are outer bounds, which ignore antisites, the host's other compounds and any that the guest would form. A relaxation volume is by how much the defect would swell a free crystal, from the cell's pressure. The strain energy is roughly what that swelling would take off the solution energy, and hasn't been taken off. A route's highest saddle includes the making of any vacancy, and so is its activation energy in equilibrium, along its easiest direction. Routes and sites that aren't listed aren't compared, and may be lower.", "known_errors": "These solution energies haven't been checked against measurements. In compounds, activation energies were on average 51% off the measured ones, and 9 of 10 were too high. That misses our mark for the values. In tests, a final mesh 1.6 times as dense moved 9 solution energies by 0.03 eV on average (0.9% of their size, and 0.06 eV at most). Cells of twice the size moved 15 solution energies by 0.05 eV on average (1.4% of their size, and 0.19 eV at most). VASP in our DFT code's place moved 9 solution energies by 0.01 eV on average (0.3% of their size, and 0.03 eV at most).", "host": {"name": "AuAl₂", "structure": "fluorite", "space_group": "Fm-3m (225)", "r²SCAN lattice constants, Å": [6.012, 6.012, 6.012], "r²SCAN bulk modulus, GPa": 118, "supercell": "96 sites, at least 12.02 Å from their images", "formation energy, eV per atom": {"r²SCAN": -0.48, "PBEsol": -0.45, "RPBE": -0.42, "optB86b-vdW": -0.44}, "r²SCAN mean Bader charges, e": {"Au": -3.81, "Al": 1.9}, "r²SCAN chemical potentials, in eV from the pure elements'": {"Au-rich": {"Au": 0.0, "Al": -0.73}, "Al-rich": {"Au": -1.45, "Al": 0.0}}}, "sites": {"on the Au site": {"solution energy, eV": {"against pure Au": {"r²SCAN": 1.33, "PBEsol": 1.41, "RPBE": 1.53, "optB86b-vdW": 1.45}, "Au-rich": {"r²SCAN": 1.33, "PBEsol": 1.41, "RPBE": 1.53, "optB86b-vdW": 1.45}, "Al-rich": {"r²SCAN": -0.12, "PBEsol": 0.05, "RPBE": 0.28, "optB86b-vdW": 0.12}}, "agreement": "r²SCAN, PBEsol, RPBE and optB86b-vdW put its value against pure Au from 1.33 to 1.53 eV, a spread of 15% of r²SCAN's value.", "in r²SCAN": {"guest's nearest atoms' distances, Å": {"Al": [2.68, 2.68, 2.68, 2.68, 2.68, 2.68, 2.68, 2.68]}, "guest's Bader charge, e": -2.59, "guest's Bader volume, Å³": 33.7, "guest's moment, μB": 0.0, "relaxation volume, Å³": 0.8, "those distances in the perfect crystal, Å": {"Al": [2.6, 2.6, 2.6, 2.6, 2.6, 2.6, 2.6, 2.6]}, "guest's distance from the site, Å": 0.0, "largest move of a host atom, Å": 0.08, "strain energy of the fixed cell, eV": 0.0, "atoms around the guest (x y z from it, Å)": "Al -1.55 -1.55 1.55; Al -1.55 -1.55 -1.55; Al 1.55 -1.55 -1.55; Al 1.55 1.55 1.55; Al 1.55 -1.55 1.55; Al 1.55 1.55 -1.55; Al -1.55 1.55 -1.55; Al -1.55 1.55 1.55"}}, "on the Al site": {"solution energy, eV": {"against pure Al": {"r²SCAN": 1.01, "PBEsol": 0.82, "RPBE": 0.94, "optB86b-vdW": 0.94}, "Au-rich": {"r²SCAN": 0.28, "PBEsol": 0.14, "RPBE": 0.31, "optB86b-vdW": 0.28}, "Al-rich": {"r²SCAN": 1.01, "PBEsol": 0.82, "RPBE": 0.94, "optB86b-vdW": 0.94}}, "agreement": "r²SCAN, PBEsol, RPBE and optB86b-vdW put its value against pure Al from 0.82 to 1.01 eV, a spread of 19% of r²SCAN's value.", "in r²SCAN": {"guest's nearest atoms' distances, Å": {"Au": [2.62, 2.62, 2.62, 2.62], "Al": [3.03, 3.03, 3.03, 3.03, 3.04, 3.04]}, "guest's Bader charge, e": 0.16, "guest's Bader volume, Å³": 18.7, "guest's moment, μB": 0.0, "relaxation volume, Å³": 0.9, "those distances in the perfect crystal, Å": {"Au": [2.6, 2.6, 2.6, 2.6], "Al": [3.01, 3.01, 3.01, 3.01, 3.01, 3.01]}, "guest's distance from the site, Å": 0.0, "largest move of a host atom, Å": 0.03, "strain energy of the fixed cell, eV": 0.0, "atoms around the guest (x y z from it, Å)": "Au -1.52 -1.51 1.52; Au -1.52 1.52 -1.51; Au 1.52 -1.52 -1.52; Au 1.52 1.52 1.52; Al 0.00 0.00 -3.03; Al 0.00 -3.03 0.00; Al -3.03 0.00 0.00; Al 3.03 0.00 0.00; Al 0.00 3.04 0.00; Al 0.00 0.00 3.04"}}}, "compared": {"Au-rich": {"lowest of these sites": {"r²SCAN": "Al site", "PBEsol": "Al site", "RPBE": "Al site", "optB86b-vdW": "Al site"}, "each route's highest saddle over the guest on its lowest site, eV": {"by Al vacancies": {"r²SCAN": 2.07, "PBEsol": 1.97, "RPBE": 1.47, "optB86b-vdW": 1.74}}}, "Al-rich": {"lowest of these sites": {"r²SCAN": "Au site", "PBEsol": "Au site", "RPBE": "Au site", "optB86b-vdW": "Au site"}, "each route's highest saddle over the guest on its lowest site, eV": {"by Al vacancies": {"r²SCAN": 3.93, "PBEsol": 3.42, "RPBE": 2.76, "optB86b-vdW": 3.21}}}}, "run_times": ["r²SCAN relaxation of the perfect supercell, in our DFT code (96 atoms): 43 s on 16 vCPUs (AMD EPYC).", "r²SCAN single points at the full cutoff, on the fine mesh with a search for lower electronic states, and on the coarse mesh, in our DFT code, 3 runs (96 atoms): 25 to 37 s each on one H100.", "single points in PBEsol, RPBE, optB86b-vdW, in our DFT code, 3 runs (96 atoms): 11 to 14 s each on one H100.", "relaxations of a reference crystal or molecule in each functional, in our DFT code, 8 runs (1 to 8 atoms): 5 to 20 s each on 8 vCPUs (AMD EPYC, Intel Xeon).", "a search for single sites' forms with the learned potential PET-MAD-S 1.6, which only proposes structures, 2 runs (96 atoms): 66 to 70 s each on 4 vCPUs (AMD EPYC).", "r²SCAN relaxations of one site, in our DFT code, 2 runs (96 atoms): 56 to 59 s each on 8 vCPUs (Intel Xeon 6975P-C)."]}